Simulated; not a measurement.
{"fragment": "CH2NCH2", "formula": "C2H4N", "face": "Cu(111)", "about": "Part of a network of reactions for the thermal atomic layer deposition of Cu on itself. The slab was cut from the crystal at rev-vdW-DF2's lattice (a = 3.608 Å), and is 6.2 Å thick, with its lowest 50% of atoms held. In rev-vdW-DF2's tests of this slab with Cl, CO and an adatom, a finer k-mesh than the energies' moved an energy of adsorption by up to 0.02 eV (1.4%), a wider cell (where the site was the same) by 0.03 eV (2.2%), and more held layers by 0.04 eV (3.0%), where the percentages are of those energies' mean size.", "method": "Plane-wave PAW DFT. rev-vdW-DF2 made the structures and vibrations, from starts that learned potentials proposed, and r²SCAN+rVV10, optB88-vdW and RPBE are single points on those structures. optB88-vdW is close kin to rev-vdW-DF2, so their agreement shows little, and RPBE has no dispersion, so it binds large fragments too weakly. A star marks what is adsorbed. Each fragment is alone in its cell on a clean face, where a film that grows is crowded and rough. Energies are electronic, with no zero-point energy unless they say so. The slab is Cu64, with its lowest 32 atoms held, in a cell of 0.90 nm² by 22.5 Å, with a dipole correction. Its k-mesh is 2×2 shifted for structures and 4×4 shifted for energies, which are extrapolated from a Gaussian smearing of 0.2 eV. Each energy had a search for lower electronic states. rev-vdW-DF2's also tested for a magnet, and the other methods have spin only where it found one. Free molecules and solids were relaxed in rev-vdW-DF2 too, in cells and meshes of their own, and each method has one cutoff for them and the slab. Atoms count as bonded within 1.22 times the sum of their covalent radii plus 0.1 Å, and hollows of different stacking aren't told apart. Wavenumbers are with the slab held still, so by the reduced mass the stretch of a bond to one of its atoms is too low, by up to about half where that atom is much the lighter.", "search": "The learned potential PET-MAD relaxed 112 starts, which were made by docking it at random sites. It then tried 64 changes to the lowest. Another learned potential relaxed 144 more starts. DFT relaxed 4 of the proposed structures.", "known_errors": ["Against 9 binding energies of H, O and small molecules on Ru, Rh and Ir, derived from measurements, the mean absolute error was 0.33 eV (29% of the mean size) in rev-vdW-DF2, 0.49 (43%) in r²SCAN+rVV10, 0.33 (29%) in optB88-vdW and 0.29 (25%) in RPBE. In rev-vdW-DF2, all of them were too strong. RPBE's error is mostly that of NH₃ and two alkanes, which it binds too weakly or not at all. In rev-vdW-DF2, 7 differences between them of over 0.2 eV (0.61 on average) were 25% off, and 100% had the right sign. So rev-vdW-DF2 missed our pass mark (0.2 eV and 25%, with differences under 50% off and 85% right in sign). Trends between faces are barely tested. No measured case had a halogen, a precursor or a large ligand, or was on Mo or a compound.", "A random 75 early fragments were searched again, about three times as hard and from another seed. In rev-vdW-DF2 that found a state over 0.1 eV lower (3% of a mean formation energy) in 6 of them, by at most 0.8 eV. The larger ones among them had had about 50 to 65 starts on PET-MAD, where later ones have 112."], "first_starts_that_became_something_else_on_PET-MAD": {"cyclo[CH2CH2N]*": 3}, "formation_energy_eV": {"reaction": "2 CH4(g) + NH3(g) → CH2NCH2* + 3.5 H2(g)", "rev-vdW-DF2": 3.11, "r²SCAN+rVV10": 3.22, "optB88-vdW": 3.05, "RPBE": 4.29, "range": "1.24 eV, 36% of their mean size (0.17 eV without RPBE)", "signs": "agree"}, "in_rev-vdW-DF2": {"bonded": "C to 1 Cu (×2); N to 1 Cu", "bonds_to_the_slab_Å": {"C1–Cu(s)": [2.11], "N4–Cu(s)": [2.05], "C5–Cu(s)": [2.11]}, "own_bonds_Å": {"C1–H2": 1.09, "C1–H3": 1.1, "C1–N4": 1.36, "N4–C5": 1.36, "C5–H6": 1.1, "C5–H7": 1.09}, "bader_charge_e": -0.36, "bader_charges_e": {"C1": 0.3, "H2": 0.04, "H3": 0.03, "N4": -1.11, "C5": 0.3, "H6": 0.03, "H7": 0.04}, "work_function_eV": {"clean": 5.02, "with_it": 4.46}, "d_band_centre_of_the_bonded_atoms_when_clean_eV": -2.44, "largest_move_of_a_slab_atom_Å": 0.15, "wavenumbers_cm-1": "83 126 153 240 267 371 500 628 726 742 886 1031 1073 1206 1314 1424 1450 2955 2958 3058 3059", "poses_and_their_eV_above_it_on_the_structures_mesh": [["C to 1 Cu (×2); N to 1 Cu", 0.0], ["C to 1 Cu (×2); N to 1 Cu", 0.03]], "structure_Å": "C1 0.00 0.00 2.09; H2 -0.13 1.07 2.26; H3 0.79 -0.49 2.69; N4 -1.15 -0.70 1.88; C5 -1.19 -2.04 2.09; H6 -0.38 -2.49 2.69; H7 -2.19 -2.46 2.26; Cu(s) 0.55 -0.08 0.06; Cu(s) -2.11 -0.14 0.14; Cu(s) -0.83 -2.48 0.06"}, "run_times": ["a search for a fragment's poses with the learned potential PET-MAD (71 atoms): 355 s on 16 vCPUs (AMD EPYC).", "relaxations with a learned potential, and not DFT (71 atoms): 21 s on one shared H100.", "rev-vdW-DF2 relaxation of a slab, 5 runs (64 to 71 atoms): 33 to 123 s each on 16 vCPUs (AMD EPYC, Intel Xeon).", "rev-vdW-DF2 single point on a slab, with a search for lower electronic states, 3 runs (64 to 71 atoms): 61 to 826 s each on 16 vCPUs (AMD EPYC, Intel Xeon).", "r²SCAN+rVV10 single point on a slab, with a search for lower electronic states, 2 runs (64 to 71 atoms): 156 to 504 s each on 16 vCPUs (AMD EPYC, Intel Xeon).", "optB88-vdW single point on a slab, with a search for lower electronic states, 2 runs (64 to 71 atoms): 51 to 88 s each on 16 vCPUs (AMD EPYC, Intel Xeon).", "RPBE single point on a slab, with a search for lower electronic states, 2 runs (64 to 71 atoms): 42 to 57 s each on 16 vCPUs (AMD EPYC).", "rev-vdW-DF2 force constants of an adsorbate by finite differences in the DFT code, 2 runs (71 atoms): 676 to 894 s each on 16 vCPUs (Intel Xeon)."]}